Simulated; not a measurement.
{"formula": "Ba5Pb2I2", "space_group": "Cmce", "property": "electric field gradients and quadrupole couplings", "method": {"name": "r²SCAN+rVV10", "program": "dft", "known_error": "In our tests on 74 crystals, 83 quadrupole couplings of various elements lay typically 10% from the measured ones, and within 25% four times in five, though small ones can be far off."}, "notes": ["The gradients are for atoms at rest. Vzz is the tensor's principal value of largest size. A coupling is the size of eQVzz/h, for the isotope's tabulated quadrupole moment Q (Stone, IAEA, INDC(NDS)-0833, 2021). A site's number counts its element's sites in the structure's order.", "Spin–orbit coupling is left out, which can move the gradients at and beside Pb and I. In our tests it moved some heavy elements' by next to nothing, and Bi's in Bi₂Se₃ by over half.", "We haven't compared a gradient at Pb with measurement, so the known error doesn't cover it.", "The remaining notes are on the crystal's structure and ground state.", "Without spin–orbit coupling, the gap in r²SCAN+rVV10 of a compound of Pb, Bi or Po can be far wider than the real one, as it is in PbTe and Bi₂Te₃.", "With spin–orbit coupling a gap in r²SCAN+rVV10 is usually too narrow, so it needn't be nearer the real one than the gap without."], "structure": {"cell": {"a": 17.429, "b": 9.745, "c": 9.764}, "sites": [["Ba", "4a", 0, 0, 0], ["Ba", "16g", 0.118, 0.144, 0.3589], ["Pb", "8f", 0, 0.1592, 0.6593], ["I", "8d", 0.2041, 0, 0]], "relaxed_in": "r²SCAN+rVV10", "starting_structure": "a calculated one from the Alexandria database"}, "values": {"sites": {"Ba1": {"Vzz_1e21_V_per_m2": 14.6, "asymmetry": 0.04, "isotope": "137Ba", "quadrupole_coupling_size_MHz": 83.6, "highest_NQR_line_MHz": 41.8}, "Ba2": {"Vzz_1e21_V_per_m2": -3.42, "asymmetry": 0.54, "isotope": "137Ba", "quadrupole_coupling_size_MHz": 19.5, "highest_NQR_line_MHz": 10.2}, "Pb": {"Vzz_1e21_V_per_m2": 15.6, "asymmetry": 0.54}, "I": {"Vzz_1e21_V_per_m2": -2.37, "asymmetry": 0.53, "Vzz_axis": "at 90° to its shortest bond (to Ba)", "isotope": "127I", "quadrupole_coupling_size_MHz": 39.4, "highest_NQR_line_MHz": 11.3}}}, "ground_state": {"method": "r²SCAN+rVV10", "program": "dft", "energy_above_hull_meV_per_atom": 36, "magnetic_order": "none"}, "notes_on_the_results": {"notes": ["By Löwdin's projections, I's p orbital along the axis of Vzz holds 1.81 electrons, and the two across it 1.77 each on average. These counts move charge from anions to cations, so they compare only between sites with like neighbours, and to about 0.03 electron. In our tests an imbalance of under 0.2 electron followed the gradient poorly."]}, "run_times": {"this_property": ["r²SCAN+rVV10 single point with electric field gradients (18 atoms, 72 k-points): 30 s on 16 vCPUs (Intel Xeon).", "r²SCAN+rVV10 single point (18 atoms, 72 k-points): 58 s on 16 vCPUs (Intel Xeon).", "Together these used 23 vCPU-minutes."]}}